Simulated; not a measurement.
{"formula": "BaPtGe", "space_group": "P2_13", "property": "surface energy and work function", "of": {"face": "(1 0 0)", "termination": "Ge, with Ba at 0.13 Å beneath it as cut"}, "method": {"name": "r²SCAN on a slab", "program": "dft", "known_error": "In our r²SCAN tests, work functions were 0.2 eV too low on average and up to 0.7 (37 faces of 16 crystals), and five elements' mean surface energies within 21% of measurement; compounds' are untested."}, "notes": ["The surface stress is rough: in our test on one face of a metal, it went from 0.8 to 1.9 N/m with the mesh and the thickness.", "The slab is bare and stoichiometric. A learned potential (PET-OMat) chose its cut and starting positions, from which r²SCAN relaxed it. A reconstruction may have been missed, and no other thickness was tried.", "The values leave out spin–orbit coupling."], "values": {"surface_energy_J_per_m2": 0.99, "work_function_eV": 3.03, "tensile_surface_stress_averaged_over_directions_N_per_m": 0.6, "outer_atoms_move_out_from_slab_middle_A": {"Ge": -0.01}}, "structure": {"cell": {"a": 6.79}, "sites": [["Ba", "4a", 0.1123, 0.1123, 0.1123], ["Pt", "4a", 0.8411, 0.8411, 0.8411], ["Ge", "4a", 0.4072, 0.4072, 0.4072]], "relaxed_in": "r²SCAN", "starting_structure": "a measured one from the Crystallography Open Database", "slab": {"atoms": 24, "thickness_A": 13.6, "surface_cell": {"a": 6.79, "b": 6.79, "gamma": 90.0}}}, "ground_state": {"method": "r²SCAN", "program": "dft", "energy_above_hull_meV_per_atom": 0, "magnetic_order": "none"}, "notes_on_the_results": {"notes": ["The cut breaks 8.7 Ba–Ge (3.55 Å), 8.7 Ba–Pt (3.19 to 3.46 Å) and 4.3 Pt–Ge (2.44 Å) bonds per nm², for the two new faces together.", "Another cut of this face gives 0.95 J/m²."]}, "run_times": {"this_property": ["The learned potential PET-OMat, first guess at the structure, which DFT may not use (12 atoms): 14 s on 4 vCPUs (AMD EPYC).", "The learned potential PET-OMat, screening and relaxations of candidate slabs, 3 runs (at most 112 atoms): from 58 s (1 face) to 3.1 min (9 faces) on 16 vCPUs (AMD EPYC), summing to 5.3 min.", "r²SCAN relaxation in a fixed cell, 5 runs (cell with vacuum): from 47 s (36 atoms, 16 k-points, 5 steps) to 9.7 min (72 atoms, 12 k-points, 11 steps) on 16 vCPUs (AMD EPYC), summing to 14 min.", "r²SCAN single point, 9 runs: from 30 s (12 atoms, 640 k-points) to 5.0 min (72 atoms, 24 k-points, cell with vacuum) on 16 vCPUs (AMD EPYC), summing to 14 min.", "Together these used 9.1 vCPU-hours.", "These runs were for 5 cuts of its faces together."]}}